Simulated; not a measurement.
{"formula": "Ga2Te5", "space_group": "I4/m", "property": "quasiparticle band gap", "method": {"name": "G₀W₀ from r²SCAN, without phonons or spin–orbit coupling, but for the values that name the coupling", "program": "dft", "known_error": "In our tests on 16 semiconductors with heavy atoms, none an oxide, G₀W₀ from r²SCAN missed the measured band gap by 0.2 eV on average without spin–orbit coupling, and by 0.13 with it."}, "notes": ["For the gap with spin–orbit coupling, each band edge is moved as the coupling moves it in r²SCAN.", "The DFT code gives the quasiparticle levels, and our own scripts extrapolate them in plane waves and k-points and interpolate them onto a denser mesh of k-points.", "Coordinates of k are in the reciprocal axes of the conventional cell."], "caution": "Some of these results are doubtful; see the notes after them.", "values": {"band_gap_eV": 1.63, "gap_type": "indirect, but nearly direct", "valence_top_at": "zone-boundary point k = (0.5, 0.5, 0)", "conduction_bottom_at": "near k = (0.5, 0.5, 0.24)", "least_direct_gap_eV": 1.66, "least_direct_gap_at": "near k = (0.5, 0.5, 0.24)", "numerical_error_eV": 0.07, "quasiparticle_weight_at_valence_top": 0.76, "quasiparticle_weight_at_conduction_bottom": 0.78, "gap_between_the_same_states_in_r²SCAN_eV": 1.2, "gap_between_the_same_states_with_bare_exchange_eV": 5.8, "band_gap_with_spin_orbit_eV": 1.58, "least_direct_gap_with_spin_orbit_eV": 1.61}, "measured": ["Measured on Ga2Te5 (I4/m): smallest direct gap 1.36 eV (film, optical absorption corrected for scattering)."], "structure": {"cell": {"a": 8.011, "c": 6.86}, "sites": [["Ga", "4d", 0, 0.5, 0.25], ["Te", "2a", 0, 0, 0], ["Te", "8h", 0.1851, 0.33, 0]], "relaxed_in": "r²SCAN+rVV10", "starting_structure": "a calculated one from the Materials Project"}, "ground_state": {"method": "r²SCAN+rVV10", "program": "dft", "energy_above_hull_meV_per_atom": 0, "band_gap_eV": 1.18, "band_gap_with_spin_orbit_eV": 1.13, "magnetic_order": "none"}, "notes_on_the_results": {"notes": ["G₀W₀ starts from r²SCAN without rVV10, whose gap on this structure is 1.20 eV.", "At their nearest, the two edges' k-points lie 0.22 Å⁻¹ apart.", "Other k-points, in another valley or along a flat band, lie so near an edge in energy that whether the gap is direct is too close to tell.", "On 64 k-points, with the screening and the empty bands cut off at 100 eV, G₀W₀'s gap is an unconverged 1.62 eV. Extrapolating the mesh, from 32 and 64 points, changes that by −0.01 eV. Extrapolating the basis, by runs with harder PAW files and cutoffs of up to 260 eV on a coarser mesh, and by a remainder that is fitted to higher cutoffs in small cells, changes it by +0.02 eV. An edge lies between the mesh's points, where the correction is interpolated. The numerical error is about ±0.07 eV, mostly from the basis.", "The remaining notes are on the crystal's structure and ground state.", "Only estimates put some other structures of this formula higher, so one may still be lower. They rest on stored DFT results in the DFT code's r²SCAN, shifted by a fit to the scale of the DFT code's r²SCAN+rVV10. Only the shift depends on structures that a learned potential relaxed."]}, "run_times": {"this_property": ["G₀W₀@r²SCAN quasiparticle energies with their ground state, 4 runs (7 atoms): from 14 s (3 k-points, 553 bands, 100 eV screening cutoff) to 5.3 min (3 k-points, 1,120 bands, 165 eV screening cutoff) on 4 vCPUs, summing to 9.2 min.", "G₀W₀@r²SCAN quasiparticle energies with their ground state, 2 runs (7 atoms): 5.1 min (3 k-points, 2,157 bands, 260 eV screening cutoff) and 10 min (4×4×4 k-mesh, 553 bands, 100 eV screening cutoff) on 16 vCPUs.", "r²SCAN+rVV10 single point with band energies, 2 runs (7 atoms, 45 k-points): 9 s (bands at 1 k-point) and 10 s (bands at 2 k-points) on 4 vCPUs (Intel Xeon).", "r²SCAN single point, 2 runs (7 atoms): 5 s (45 k-points) and 14 s (192 k-points) on 4 vCPUs.", "r²SCAN single point with band energies, 3 runs (7 atoms, 45 k-points): from 5 s (bands at 2 k-points) to 15 s (bands at 43 k-points) on 4 vCPUs (Intel Xeon), summing to 29 s.", "r²SCAN+SOC single point with band energies (7 atoms, 45 k-points, with a search for the band edges): 2.3 min on 16 vCPUs (AMD EPYC).", "Together these used 5.3 vCPU-hours."]}}